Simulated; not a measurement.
{"formula": "BaCu4As2", "space_group": "R-3m", "property": "Bader charges", "method": {"name": "r²SCAN, with Bader's analysis of the density", "program": "our DFT code", "known_error": "In our tests on over 100 crystals, our DFT code's and VASP's mean charges of an element differed by 0.01 e in the median, and by about 0.3 e at most, in perchlorates, where our DFT code's match a calculation with all the electrons."}, "notes": ["Sites are numbered by element in the order of the structure's list, and are given only where an element's atoms differ by 0.05 e or more.", "A Bader charge is not an oxidation state: in a salt it's usually smaller, and in an alloy it also counts how the atoms share the space.", "Our own script averages the atoms' charges, and gives any maximum of the density on a bond between two like atoms of a non-metal or metalloid to those atoms.", "Electrons between the atoms, as in an electride, count as an atom's unless the density has a maximum there.", "The remaining notes are on the crystal's structure and ground state.", "A real form can lie above another if it is made at high pressure or temperature. DFT can also misrank two forms, as r²SCAN puts rutile above anatase, and hcp Co above bcc."], "caution": "The crystal's structure or ground state is in some doubt; see the notes after the results.", "structure": {"cell": {"a": 4.189, "c": 24.705}, "sites": [["Ba", "3a", 0, 0, 0], ["Cu", "6c", 0, 0, 0.1445], ["Cu", "6c", 0, 0, 0.4442], ["As", "6c", 0, 0, 0.2428]], "relaxed_in": "r²SCAN", "starting_structure": "a measured one from the Crystallography Open Database"}, "values": {"mean_charges_e": {"Ba": 1.23, "Cu": 0.13, "As": -0.87}, "charges_of_unlike_sites_e": {"Cu1": 0.19, "Cu2": 0.07}, "mean_basin_volumes_Å3": {"Ba": 26.8, "Cu": 13.1, "As": 23.0}}, "ground_state": {"method": "r²SCAN", "program": "our DFT code", "energy_above_hull_meV_per_atom": 47, "magnetic_order": "none"}, "notes_on_the_results": {"notes": ["The remaining notes are on the crystal's structure and ground state.", "Another structure of this formula, one from Alexandria in space group Cmmm, lies 29 meV per atom below the crystal."]}, "run_times": {"this_property": ["Our DFT code, r²SCAN single point with Bader charges (7 atoms, 722 k-points): 23 s on 4 vCPUs (AMD EPYC)."]}}